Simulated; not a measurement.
{"formula": "B8O", "space_group": "P2_1/m", "property": "effective masses", "method": {"name": "r²SCAN without spin–orbit coupling or phonons, as the bare bands' conductivity masses, averaged over each edge's carriers at 300 K", "program": "The DFT code and BoltzTraP2 26.3.1", "known_error": "In our tests against HSE06 with spin–orbit coupling, r²SCAN's mean masses were 8% off for the electrons of 12 semiconductors and 13% off for the holes of nine, which were mostly too light."}, "notes": ["A carrier's mass is the harmonic mean over directions.", "The distance to the next band is the least at one k-point, among the states within 0.1 eV of the edge.", "The calculated cell is nearly 4 copies of a smaller one. That folds the bands, so the next band can be the same one, brought from another wavevector.", "The remaining notes are on the crystal's structure and ground state.", "The gap in r²SCAN is typically 20 to 30% too narrow, by our tests."], "values": {"electron_mass_mₑ": 1.6, "electron_masses_by_direction_mₑ": {"along b": 0.89, "at 2° from a": 1.3, "at 2° from the normal to the ab plane": 34}, "electron_density_of_states_mass_mₑ": 3.4, "effective_density_of_conduction_states_at_300_K_per_cm3": 1.6e+20, "distance_to_the_next_conduction_band_eV": 0.0, "hole_mass_mₑ": 0.86, "hole_masses_by_direction_mₑ": {"at 5° from [101]": 0.48, "along b": 1.3, "at 23° from [10−1]": 1.6}, "hole_density_of_states_mass_mₑ": 2.6, "effective_density_of_valence_states_at_300_K_per_cm3": 1e+20, "distance_to_the_next_valence_band_eV": 0.0}, "structure": {"cell": {"a": 7.336, "b": 5.301, "c": 10.24, "beta": 92.39}, "sites": [["B", "2e", 0.0318, 0.25, 0.1989], ["B", "2e", 0.0452, 0.25, 0.6871], ["B", "2e", 0.2424, 0.25, 0.7965], ["B", "2e", 0.2439, 0.25, 0.9609], ["B", "2e", 0.2488, 0.25, 0.2963], ["B", "2e", 0.2492, 0.25, 0.4611], ["B", "2e", 0.4508, 0.25, 0.0633], ["B", "2e", 0.4498, 0.25, 0.5669], ["B", "4f", 0.0759, 0.0847, 0.0456], ["B", "4f", 0.0807, 0.0806, 0.5433], ["B", "4f", 0.1764, 0.5302, 0.6989], ["B", "4f", 0.1858, 0.5106, 0.1986], ["B", "4f", 0.3086, 0.5121, 0.0567], ["B", "4f", 0.3092, 0.5156, 0.5584], ["B", "4f", 0.4116, 0.0802, 0.7139], ["B", "4f", 0.4173, 0.0837, 0.2094], ["O", "2e", 0.6282, 0.25, 0.5032], ["O", "2e", 0.6314, 0.25, 0.0035], ["O", "2e", 0.8666, 0.25, 0.7429]], "relaxed_in": "r²SCAN", "starting_structure": "a calculated one from the Materials Project"}, "ground_state": {"method": "r²SCAN", "program": "dft", "energy_above_hull_meV_per_atom": 20, "magnetic_order": "none"}, "run_times": {"this_property": ["r²SCAN single point with band energies, 7 runs (54 atoms, 24 k-points): from 7 s (bands at 1 k-point) to 42 s (bands at 320 k-points) on 16 vCPUs (AMD EPYC), summing to 3.0 min.", "BoltzTraP2, band interpolation and Boltzmann transport (54 atoms, 6 bands, 796 irreducible k-points): 22 s on 4 vCPUs (Intel Xeon).", "Together these used 49 vCPU-minutes."]}}